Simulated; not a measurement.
{"formula": "TiNb3Al4", "space_group": "Pmn2_1", "property": "optical response and colour of a metal", "method": {"name": "r²SCAN", "program": "dft", "known_error": "In our tests on 21 metals, its reflectance near 633 nm missed the measured one by 4 percentage points in the median, but by 19 to 28 in copper, TiN and AuAl₂, and in an earlier test by 38 in VN."}, "notes": ["The spectrum is that of independent particles, without local fields or spin–orbit coupling. The free electrons' damping isn't calculated, but taken as 0.1 eV. The transitions between bands are smeared by 0.1 eV, and their lifetimes, which would smooth peaks and dips, are left out.", "A reflectance is a flat surface's at normal incidence, and the colour is that of its mirror reflection in daylight. They and ε are means over polarisations. The film is free-standing and has that mean ε, and the sunlight is AM1.5G. The sphere is far smaller than the wavelength, and a value for a range is a mean over photon energy.", "The lowest plasmon is taken as the first energy at which ε₁ rises through zero with an ε₂ under 2, or under 5 if that zero is sharp. The strongest peak of energy loss can lie far higher. Over 8 eV ε₁ often grazes zero, so the plasmon can be many eV wide, and another zero could have counted. Its energy hasn't been tested against measurement."], "values": {"unscreened_plasma_energy_of_free_electrons_eV": 2.12, "least_unscreened_plasma_energy_over_polarisations_eV": 1.69, "polarisation_of_plasmon_and_onset": "along c", "lowest_plasmon_eV": 17.85, "interband_onset_eV": null, "reflectance_percent": {"450 nm": 52, "550 nm": 53, "633 nm": 55, "650 nm": 55}, "permittivity_at_633_nm": {"ε1": 5.1, "ε2": 25}, "interband_ε2": {"0.5 eV": 57, "0.75 eV": 42, "1 eV": 36, "1.25 eV": 33, "1.5 eV": 29, "2 eV": 25, "3 eV": 19, "5 eV": 9.9}, "colour_CIELAB": {"L*": 78, "a*": 1, "b*": 1, "C*": 1}, "sunlight_absorbed_by_an_opaque_piece_percent": 44, "daylight_through_a_10_nm_film_percent": 19, "width_of_hyperbolic_range_eV": 0.0, "absorption_of_a_small_sphere_in_water_um2_per_um3": {"400 to 700 nm": 11, "700 to 1350 nm": 4.1}, "mean_interband_ε2_from_800_to_2500_nm": 38}, "structure": {"cell": {"a": 9.044, "b": 5.756, "c": 5.095}, "sites": [["Ti", "2a", 0, 0.1145, 0], ["Nb", "2a", 0, 0.6286, 0.0965], ["Nb", "4b", 0.2177, 0.1202, 0.3874], ["Al", "2a", 0, 0.3969, 0.5784], ["Al", "2a", 0, 0.8419, 0.5922], ["Al", "4b", 0.2437, 0.3791, 0.892]], "relaxed_in": "r²SCAN", "starting_structure": "a calculated one from the Alexandria database"}, "ground_state": {"method": "r²SCAN", "program": "dft", "energy_above_hull_meV_per_atom": 102, "magnetic_order": "none"}, "notes_on_the_results": {"notes": ["The free electrons' plasma energy is 2.12 eV (2.1 along a, 1.7 along b and 2.5 along c). The plasmon is given for light polarised along c, where the crystal conducts best. That polarisation's ε₁ first rises through zero at 0.63 eV, but with an ε₂ of 50 that is too damped to count as a plasmon. The lowest zero that is sharp, or has little loss, is the plasmon at 17.85 eV.", "For light polarised along c, the ε₂ of the transitions between bands is already over 1 at 0.3 eV, the lowest energy that is looked at, so no onset is given. A clear window, in which it stays under 1 just above the plasmon, is looked for only where the plasmon lies under 5 eV.", "At 633 nm, depending on the polarisation, it reflects 54% along a, 52% along b and 57% along c, a contrast of 5 points.", "The absorption of a small sphere of it in water has no strong, clear peak between 0.5 and 5 eV, but rises to 52 μm² per μm³ by 5 eV. The sphere's plasmon needs ε₁ near −3.5 and a small ε₂.", "From 0.3 eV, the lowest energy that is looked at, to 0.63 eV, ε₁ is negative for one polarisation and positive for another, and that is the widest of several such stretches. But to count as hyperbolic it has to be larger in size than ε₂ in both, and no such range is 0.05 eV wide. Within that stretch it comes nearest at 0.44 eV, where ε is 16 + 58i along a, 6.0 + 72i along b and −20 + 75i along c."]}, "run_times": {"this_property": ["r²SCAN single point with independent-particle optics (16 atoms, 224 k-points, 112-point k-mesh for the optics, 183 bands, k·p interpolation between the k-points): 2.9 min on 4 vCPUs (AMD EPYC)."]}}